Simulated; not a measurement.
{"title": "Electromigration barriers: the Ca vacancy on CaSi(010)", "crystal": {"formula": "CaSi", "structure": "CrB type", "space group": "Cmcm (63)", "r²SCAN conventional cell's edges in Å, and its angles": [4.544, 10.696, 3.901, 90.0, 90.0, 90.0]}, "face": "An ideal cut, bare and relaxed, with no search for a reconstruction or segregation. It has Ca outermost. Of this plane's 4 ideal cuts it's the lowest in r²SCAN, at the exact composition. Of the 5 densest lattice planes that were compared, this has the lowest r²SCAN surface energy, as the mean of a cut's two sides. Those cuts are all between whole layers. A face with only part of its top layer wasn't among them, and can be lower.", "method": "Plane-wave PAW DFT, in a periodic slab of 64 atoms, 8.2 Å thick, with its lowest layers held, about 15 Å of vacuum and a dipole correction, at the perfect crystal's lattice at 0 K, with no spin–orbit coupling or zero-point energy. The learned potential PET-MAD proposed the starting structures, and gives none of the values. Structures and vibrations are r²SCAN's, without spin, with 0.25 eV of Gaussian smearing and k-points about 0.20 Å⁻¹ apart. Energies are single points on an interpolated mesh that is twice as fine, extrapolated from 0.15 eV of smearing to none, each with a search for lower electronic and magnetic states at 0.40 Å⁻¹. PBEsol and RPBE take those structures, scaled to their own volumes of the crystal. The smooth cutoff's middle is 360 eV in r²SCAN and 360 eV in the others.", "lab_check": "This method missed its lab check. The main method differed from 11 measured barriers of a metal's own adatom, on faces of Al, Cu, Ir, Rh and W, by 22% on average (9 too high), and gave no value for 1 more. Our limit for passing is 20%. Vacancies, formation energies and compounds' faces are unchecked.", "our_tests": "In r²SCAN, on pure metals, larger slabs moved 47 defects' easiest barriers on average by 5% of their mean size (0.29 eV at most, and 8 by over 10%), their formation energies by 10% (0.22 eV, and 22), and 39 activation energies by 4% (0.28 eV, and 7). Denser k-points moved barriers and activation energies by under 1% on average, and δD's prefactor by up to twofold. Compounds' faces weren't tested so. A search can miss a lower form or route. ", "about": "As this defect travels it carries 1 Ca atom the other way. A migration barrier is the highest saddle of the lowest route found on which the defect advances without end, over the lowest form that has the same atoms, which needn't lie on that route. How much it carries depends on its number too, so the activation energy adds its formation energy, with atoms taken from or given to the bulk. That is an effective energy at 300 °C, with the chemical potentials that the bulk's single defects set at the exact composition. δD is its number per area in equilibrium, with its vibrations' entropy, times its diffusion coefficient and an atom's volume, on a terrace with no steps or thermal expansion. Neither δD nor the activation energy is given where it forms for under 0.15 eV in this slab, since a face with so cheap a defect wouldn't stay as it was cut. Rates are from classical harmonic transition-state theory, with the forms in equilibrium with each other, and are poor for barriers under about 0.15 eV. All methods use r²SCAN's vibrations of all the free atoms, in which any mode under 0.7 THz counts as that, but for a saddle's unstable one. Diffusion is that of a walk on the listed hops. A hop with no prefactor of its own takes that of r²SCAN's limiting one, and a form with no vibrations of its own takes the entropy of r²SCAN's lowest. The walk's count of parallel paths can be threefold off. The temperatures stand for a working chip, an accelerated test and the hottest step in making its wiring, at zero pressure. The current's force isn't calculated here. Lengths are in Å, volumes in Å³, charges in e and moments in μB. Bader charges are rough, and are left out where the program found their basins unstable.", "search": {"about": "The potential tried hops of near atoms of either element into an empty site, and of two in a chain where one alone fell back. The defect had to stay within about 5 Å across, with at most three further misplaced atoms or empty sites, and no deeper than 1.6 Å. That width left out its displaced neighbours. A second search, from another seed, went on from the first. It sought no saddle over 7 eV. r²SCAN screened the likely hops by single points, and refined the lowest routes by climbing-image elastic bands.", "on the potential": {"forms": 9, "elastic bands": 35}, "in r²SCAN": {"single points": 3, "relaxations": 1, "elastic bands": 2}}, "supercell": [[7.802, -9.0873, 0.0], [7.802, 9.0873, 0.0], [0.0, 0.0, 23.0]], "top layers of the clean face, in r²SCAN": {"Si": {"mean Bader charge": -1.31}, "Ca": {"mean Bader charge": 1.35}}, "forms, with energies over each method's lowest": [{"form": 1, "energy, eV": {"r²SCAN": 0.0, "PBEsol": 0.0, "RPBE": 0.0}, "in r²SCAN": {"parts": [{"part": "Ca vacancy", "site's depth under the top": 0.0, "neighbours": {"Si": "4 at 3.12, 2 at 3.18", "Ca": "2 at 3.34"}, "neighbours in the perfect cell": {"Si": "4 at 3.07, 2 at 3.12", "Ca": "2 at 3.49"}, "neighbours' mean Bader charges": {"Si": -1.17, "Ca": 1.34}}], "structure": {"elements, in order": "Si8Ca8Si24Ca23", "positions": [[0.9752, 0.0, 7.2458], [4.8762, -4.5436, 7.2458], [4.8762, 0.0, 7.2458], [4.8762, 4.5436, 7.2458], [8.7772, -4.5436, 7.2458], [8.7772, 0.0, 7.2458], [8.7772, 4.5436, 7.2458], [12.6782, 0.0, 7.2458], [2.9257, 2.2718, 6.5], [6.8267, -2.2718, 6.5], [6.8267, 2.2718, 6.5], [6.8267, 6.8154, 6.5], [10.7277, -2.2718, 6.5], [10.7277, 2.2718, 6.5], [2.9257, -2.2718, 6.5], [6.8267, -6.8154, 6.5], [2.9214, 0.0005, 8.7136], [8.7765, -6.7483, 12.5783], [2.9369, 2.3214, 14.025], [6.8286, -4.5444, 8.6986], [4.8726, -2.2808, 12.5516], [6.8081, -2.248, 14.0461], [6.8276, 0.0006, 8.7002], [4.8727, 2.2822, 12.5523], [6.8084, 2.2497, 14.047], [6.8286, 4.5448, 8.6991], [12.681, -2.2804, 12.5528], [6.8148, 6.7665, 14.0254], [10.7261, -4.5436, 8.6989], [8.776, -2.2477, 12.5895], [10.7437, -2.2478, 14.0474], [10.7271, 0.0, 8.7005], [8.7761, 2.2489, 12.5896], [10.7443, 2.2484, 14.046], [10.726, 4.5441, 8.6989], [8.7774, 6.7495, 12.5788], [2.9385, -2.3212, 14.0251], [14.6335, -0.0001, 8.7139], [12.6806, 2.281, 12.5514], [6.8141, -6.7669, 14.0249], [8.7775, -6.8201, 9.4638], [2.8386, 0.0009, 11.9557], [4.8703, -2.2658, 9.446], [6.8363, -4.5264, 11.8162], [4.8759, -4.5437, 14.7174], [4.87, 2.2667, 9.4464], [6.8035, 0.0011, 11.8285], [4.7851, 0.0008, 14.7489], [12.6849, -2.2655, 9.4459], [6.8363, 4.5275, 11.8175], [4.8744, 4.5443, 14.7191], [8.7775, -2.2669, 9.4423], [10.7164, -4.5246, 11.8171], [8.7754, -4.5368, 14.7186], [8.7773, 2.2674, 9.4422], [10.7491, 0.0, 11.8296], [8.7754, 0.0007, 14.7243], [8.7774, 6.8204, 9.4642], [10.7172, 4.5254, 11.8164], [8.7777, 4.5375, 14.7184], [12.6848, 2.2654, 9.4458], [14.7166, -0.0005, 11.9559], [12.7677, 0.0, 14.7487]]}}}], "hops, with energies likewise": [{"hop": 1, "from form": 1, "to form": 1, "moves": ["Ca goes 3.72 Å, from Ca's site to Ca's site"], "saddle, eV": {"r²SCAN": 1.36, "PBEsol": 1.34, "RPBE": 1.21}, "r²SCAN Vineyard prefactor from form 1, THz": 9.2}, {"hop": 2, "from form": 1, "to form": 1, "moves": ["Ca goes 4.56 Å, from Ca's site to Ca's site"], "saddle, eV": {"r²SCAN": 1.63, "PBEsol": 1.68, "RPBE": 1.49}, "r²SCAN Vineyard prefactor from form 1, THz": 10.0}], "directions": {"along [001]": {"the hops in one period of r²SCAN's route, each in some orientation and sense": [1], "limiting hop": {"r²SCAN": 1, "PBEsol": 1, "RPBE": 1}, "migration barrier, eV": {"r²SCAN": 1.36, "PBEsol": 1.34, "RPBE": 1.21, "spread": "0.15 eV, or 11% of their mean size"}, "activation energy, with its formation, eV": {"r²SCAN": 2.22, "PBEsol": 2.31, "RPBE": 1.93, "spread": "0.38 eV, or 18% of their mean size"}, "rates": {"r²SCAN unstable mode, i THz": 2.6, "r²SCAN Vineyard prefactor from form 1, in the fixed cell, THz": 9.2, "log10 of the passages over one such saddle each way, per second, over the number of defects in the lowest form": {"100 °C": {"r²SCAN": -5.4, "PBEsol": -5.2, "RPBE": -3.3, "spread": 2.1}, "300 °C": {"r²SCAN": 1.0, "PBEsol": 1.1, "RPBE": 2.4, "spread": 1.4}, "400 °C": {"r²SCAN": 2.8, "PBEsol": 2.9, "RPBE": 3.9, "spread": 1.1}}}, "log10 of the defect's own diffusion coefficient at 300 °C, in cm²/s": {"r²SCAN": -13.8, "PBEsol": -13.7, "RPBE": -12.5}, "log10 of δD, in cm³/s": {"100 °C": {"r²SCAN": -39.4, "PBEsol": -40.7, "RPBE": -35.5, "spread": 5.2}, "300 °C": {"r²SCAN": -28.9, "PBEsol": -29.7, "RPBE": -26.4, "spread": 3.3}, "400 °C": {"r²SCAN": -26.0, "PBEsol": -26.7, "RPBE": -23.8, "spread": 2.9}}, "limiting saddle, in r²SCAN": {"moving atoms": [{"element": "Ca", "off the straight line": 0.74, "neighbours": {"Si": "2 at 2.85", "Ca": "1 at 3.57"}, "Bader charge": 1.29}], "structure": {"elements, in order": "Si8Ca8Si24Ca23", "positions": [[0.9752, 0.0, 7.2458], [4.8762, -4.5436, 7.2458], [4.8762, 0.0, 7.2458], [4.8762, 4.5436, 7.2458], [8.7772, -4.5436, 7.2458], [8.7772, 0.0, 7.2458], [8.7772, 4.5436, 7.2458], [12.6782, 0.0, 7.2458], [2.9257, 2.2718, 6.5], [6.8267, -2.2718, 6.5], [6.8267, 2.2718, 6.5], [6.8267, 6.8154, 6.5], [10.7277, -2.2718, 6.5], [10.7277, 2.2718, 6.5], [2.9257, -2.2718, 6.5], [6.8267, -6.8154, 6.5], [2.9258, 0.0, 8.7101], [8.7646, -6.7563, 12.552], [2.9258, 2.4015, 13.9639], [6.8267, -4.5436, 8.697], [4.889, -2.331, 12.5521], [6.8156, -2.2955, 14.0359], [6.8219, 0.0, 8.712], [4.889, 2.331, 12.5521], [6.8156, 2.2956, 14.0359], [6.8267, 4.5437, 8.697], [12.6859, -2.2547, 12.5727], [6.838, 6.7917, 14.0359], [10.7277, -4.5427, 8.6957], [8.7697, -2.2547, 12.5727], [10.7278, -2.2379, 14.0473], [10.7277, 0.0, 8.6974], [8.7696, 2.2547, 12.5726], [10.7278, 2.2379, 14.0472], [10.7277, 4.5428, 8.6957], [8.7646, 6.7563, 12.552], [2.9258, -2.4016, 13.9639], [14.6336, 0.0, 8.712], [12.6859, 2.2547, 12.5726], [6.838, -6.7917, 14.0358], [8.78, -6.8204, 9.4552], [2.9258, 0.0, 11.9266], [4.8735, -2.2669, 9.4552], [6.8268, -4.5436, 11.8103], [4.8914, -4.5716, 14.7149], [4.8735, 2.2669, 9.4552], [6.7349, 0.0, 11.9405], [2.9259, -0.0001, 15.493], [12.6845, -2.2608, 9.4456], [6.8268, 4.5436, 11.8103], [4.8914, 4.5716, 14.7149], [8.771, -2.2608, 9.4456], [10.7278, -4.5047, 11.8002], [8.7622, -4.5157, 14.7149], [8.771, 2.2608, 9.4456], [10.7278, 0.0, 11.8328], [8.7111, 0.0, 14.7457], [8.78, 6.8204, 9.4551], [10.7278, 4.5047, 11.8002], [8.7622, 4.5157, 14.7149], [12.6845, 2.2608, 9.4455], [14.7207, 0.0, 11.9405], [12.7445, 0.0, 14.7457]]}}}, "across [001]": {"the hops in one period of r²SCAN's route, each in some orientation and sense": [2], "limiting hop": {"r²SCAN": 2, "PBEsol": 2, "RPBE": 2}, "migration barrier, eV": {"r²SCAN": 1.63, "PBEsol": 1.68, "RPBE": 1.49, "spread": "0.19 eV, or 12% of their mean size"}, "activation energy, with its formation, eV": {"r²SCAN": 2.5, "PBEsol": 2.65, "RPBE": 2.22, "spread": "0.43 eV, or 17% of their mean size"}, "rates": {"r²SCAN unstable mode, i THz": 2.0, "r²SCAN Vineyard prefactor from form 1, in the fixed cell, THz": 10.0, "log10 of the passages over one such saddle each way, per second, over the number of defects in the lowest form": {"100 °C": {"r²SCAN": -9.0, "PBEsol": -9.7, "RPBE": -7.2, "spread": 2.5}, "300 °C": {"r²SCAN": -1.3, "PBEsol": -1.8, "RPBE": -0.1, "spread": 1.7}, "400 °C": {"r²SCAN": 0.8, "PBEsol": 0.4, "RPBE": 1.8, "spread": 1.4}}}, "log10 of the defect's own diffusion coefficient at 300 °C, in cm²/s": {"r²SCAN": -16.0, "PBEsol": -16.5, "RPBE": -14.8}, "log10 of δD, in cm³/s": {"100 °C": {"r²SCAN": -42.9, "PBEsol": -45.0, "RPBE": -39.2, "spread": 5.8}, "300 °C": {"r²SCAN": -31.1, "PBEsol": -32.5, "RPBE": -28.7, "spread": 3.8}, "400 °C": {"r²SCAN": -27.9, "PBEsol": -29.1, "RPBE": -25.8, "spread": 3.3}}, "limiting saddle, in r²SCAN": {"moving atoms": [{"element": "Ca", "off the straight line": 1.0, "neighbours": {"Si": "2 at 2.73, 1 at 3.17"}, "Bader charge": 1.02, "moment": 0.39}], "structure": {"elements, in order": "Si8Ca8Si24Ca23", "positions": [[0.9752, 0.0, 7.2458], [4.8762, -4.5436, 7.2458], [4.8762, 0.0, 7.2458], [4.8762, 4.5436, 7.2458], [8.7772, -4.5436, 7.2458], [8.7772, 0.0, 7.2458], [8.7772, 4.5436, 7.2458], [12.6782, 0.0, 7.2458], [2.9257, 2.2718, 6.5], [6.8267, -2.2718, 6.5], [6.8267, 2.2718, 6.5], [6.8267, 6.8154, 6.5], [10.7277, -2.2718, 6.5], [10.7277, 2.2718, 6.5], [2.9257, -2.2718, 6.5], [6.8267, -6.8154, 6.5], [2.9208, 0.0009, 8.7074], [8.7773, -6.8155, 12.5477], [3.0202, 2.2718, 13.9141], [6.8317, -4.5446, 8.7075], [4.8762, -2.2718, 12.5328], [6.8044, -2.228, 14.0206], [6.8291, 0.0008, 8.6954], [4.9294, 2.2718, 12.5172], [6.8139, 2.2718, 14.0655], [6.8291, 4.5429, 8.6955], [12.6782, -2.2718, 12.5329], [6.8044, 6.7717, 14.0206], [10.7228, -4.5445, 8.7074], [8.7773, -2.2052, 12.5898], [10.7501, -2.2281, 14.0207], [10.7253, 0.0008, 8.6954], [8.7772, 2.2718, 12.6006], [10.7406, 2.2718, 14.0654], [10.7253, 4.5429, 8.6954], [8.7772, 6.7489, 12.5898], [2.9481, -2.3156, 14.0206], [14.6336, 0.0009, 8.7075], [12.6251, 2.2718, 12.5172], [6.7322, -6.8154, 13.914], [8.7772, -6.8154, 9.4806], [2.8469, -0.0365, 11.9126], [4.8762, -2.2718, 9.4432], [6.9056, -4.5071, 11.9126], [4.9204, -4.5097, 14.7386], [4.8666, 2.2718, 9.4419], [6.8326, 0.0026, 11.8174], [4.8321, -0.0339, 14.7386], [12.6782, -2.2718, 9.4432], [6.8326, 4.5411, 11.8174], [4.8321, 4.5775, 14.7386], [8.7772, -2.2717, 9.4576], [10.6489, -4.5071, 11.9126], [8.7772, -6.8154, 15.7223], [8.7772, 2.2718, 9.4465], [10.7218, 0.0026, 11.8174], [8.7772, -0.011, 14.7283], [8.7772, 6.8153, 9.4576], [10.7218, 4.5411, 11.8174], [8.7772, 4.5546, 14.7284], [12.6878, 2.2718, 9.4419], [14.7076, -0.0365, 11.9126], [12.7224, -0.0339, 14.7386]]}}}}, "for reference, copper's vacancy on (111), calculated alike": {"migration barrier, eV": {"r²SCAN": 0.74, "PBEsol": 0.75, "RPBE": 0.63}, "activation energy, with its formation, eV": {"r²SCAN": 1.61, "PBEsol": 1.68, "RPBE": 1.35}}, "doubts": ["Some of these results are doubtful; see the notes after them."], "notes_on_the_results": {"doubts": ["The search found other magnetic states, lower by up to 0.06 eV in r²SCAN and 0.03 eV in RPBE. Their energies are used, but their structures weren't relaxed again. r²SCAN tends to overstate metals' magnetism.", "Among the single defects, which set the chemical potentials: The search found other magnetic states, lower by up to 0.09 eV in r²SCAN. Their energies are used, but their structures weren't relaxed again. r²SCAN tends to overstate metals' magnetism."]}, "run_times": ["r²SCAN relaxation of the crystal, and its stresses in each functional, in the DFT code (4 atoms): 93 s on 16 vCPUs (AMD EPYC).", "r²SCAN relaxation of the clean face in the DFT code (8 atoms): 8 s on 16 vCPUs (Intel Xeon).", "r²SCAN relaxation, 2 runs (63 to 64 atoms): 9 to 10 s each on one H100.", "r²SCAN single point, with a search for lower electronic states, in the DFT code, 4 runs (63 to 64 atoms): 16 to 27 s each on one H100.", "PBEsol single point, with a search for lower electronic states, in the DFT code, 4 runs (63 to 64 atoms): 13 to 21 s each on one H100.", "RPBE single point, with a search for lower electronic states, in the DFT code, 4 runs (63 to 64 atoms): 10 to 27 s each on one H100.", "r²SCAN vibrations in the DFT code (64 atoms): 27 s on one H100.", "search for forms and paths on a learned potential, 2 runs (63 atoms): 237 to 293 s each on 16 vCPUs (AMD EPYC, Intel Xeon).", "r²SCAN single points on proposed structures in the DFT code (63 atoms): 10 s on one H100.", "r²SCAN climbing-image elastic band in the DFT code, 2 runs (63 atoms): 22 to 26 s each on one H100.", "r²SCAN vibrations, for some of the atoms, in the DFT code, 6 runs (63 atoms): 37 to 59 s each on one H100."]}